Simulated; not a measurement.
{"series": "Scattering at the faces of Cu3Al (space group Pmmn), flat and bare", "what_changes": "the face", "about": "These values are gathered from the members' own records, and the series may have further members that aren't given here. A pair of members is compared in the methods that have both. The methods disagree on it if two put it in opposite orders, each by more than any stated margin, and it's otherwise too close to tell if one is within that margin. Signs are counted likewise. A percentage is null where the mean size is within the margin. Agreement between methods doesn't show that they're right.", "quantities": [{"quantity": "drift_lost", "methods_and_checks": ["Plane-wave PAW DFT in the DFT code gave the probabilities with which the face reflects each Bloch state at the Fermi level of a half-infinite crystal into each other one. Boltzmann's equation then gave what that costs a current along the face, with the crystal's own band velocities and one mean free path for all states. Nothing is fitted. Each face is flat, and was relaxed in r²SCAN in its smallest repeat. All methods share those structures. Faces and their endings were chosen by their geometry, and not by their energies. drift_lost is 0 for a face that keeps every electron's velocity along it, and 1 for a diffuse one, and it passes 1 where electrons are turned back. One minus it is the specularity that gives a thick film the same resistivity under Fuchs' boundary condition on this crystal's own Fermi surface. That isn't the one that the free-electron formula would fit, nor the share that keeps its wavevector. The added resistivity times the thickness is for one such face on a film that is much thicker than the mean free path, and doesn't depend on that path. Both are means over the current's directions in the face, unless one is named. A point defect's cross-section is the rise in drift_lost over the flat bare face's, times the area for each defect. The atoms are frozen. Left out are roughness on scales beyond the cell, any conduction by surface states or by a covering layer itself, collisions while an electron lingers at the face, and a thin film's own quantised bands. This method missed its lab check. The main method differed from 14 measured rises in resistivity of thin single-crystal films, of 6 elemental metals, by a factor of 1.8 on average (all too low), with a guessed roughness or cover and the other face diffuse. In the one magnet it was over fourfold too low. It differed from 12 measured effects of covering or roughening a face by a factor of 2.0 on average, and on differences between one metal's covers did hardly better than predicting none. Nearly all of those measurements are from one laboratory. No compound has a firm check. Earlier calculations of scattering at faces missed too. For adsorbates in eight small cells, a cutoff of 570 eV, a thicker slab and a denser self-consistent mesh each moved drift_lost by at most 1.5%, four times the summed k-points by at most 3% (but one bare face's by 7%), and a deeper and finer relaxation by at most 6%. Cells 1.5 times as wide moved it by at most 3% for four rough faces and by +13% for an oxidised one, and raised four lone adsorbates' cross-sections by 0 to 23%. A smearing of 0.2 eV can itself change a face's reflections. Quantum wave packets, in tight-binding models fitted to DFT, were run on wide unrelaxed films 4 to 10 nm thick, with a lifetime of 15 fs. Their rise over the bulk's resistivity was the following multiple of this model's for the same finite film: 1.07 to 1.4 for rough Cu(111) and Cu(100), 1.4 to 1.6 for rough Rh(111), 1.6 to 2.4 for rough Mo(100), 0.8 to 0.9 for flat Cu(111), 1.2 to 1.3 for flat Rh(111), and 1.6 to 1.9 for flat Mo(100). On flat Cu(100) they gave a rise of 2 to 4%, where this model gives under 0.5%."], "members": [{"member": "Cu3Al(010), ending in Al and Cu", "r²SCAN": 0.154, "PBEsol": 0.165, "LAK": 0.129}, {"member": "Cu3Al(100)", "r²SCAN": 0.115, "PBEsol": 0.111, "LAK": 0.107}], "agreement": {"margin": 0.02, "all methods": {"on_each_member's_sign": {"agree": 2, "disagree": 0}, "on_each_pair's_order": {"agree": 1, "disagree": 0}}, "PBEsol against r²SCAN": {"on_each_member's_sign": {"agree": 2, "disagree": 0}, "on_each_pair's_order": {"agree": 1, "disagree": 0}, "mean_difference": 0.0035, "mean_absolute_difference_as_percent_of_the_mean_size": 5.6, "mean_absolute_difference_in_changes_between_members_as_percent_of_their_mean_size": 38.5}, "LAK against r²SCAN": {"on_each_member's_sign": {"agree": 2, "disagree": 0}, "on_each_pair's_order": {"agree": 1, "disagree": 0}, "mean_difference": -0.0165, "mean_absolute_difference_as_percent_of_the_mean_size": 12.3, "mean_absolute_difference_in_changes_between_members_as_percent_of_their_mean_size": 43.6}}}, {"quantity": "one face's added resistivity times the film's thickness, in µΩ cm nm", "methods_and_checks": ["Plane-wave PAW DFT in the DFT code gave the probabilities with which the face reflects each Bloch state at the Fermi level of a half-infinite crystal into each other one. Boltzmann's equation then gave what that costs a current along the face, with the crystal's own band velocities and one mean free path for all states. Nothing is fitted. Each face is flat, and was relaxed in r²SCAN in its smallest repeat. All methods share those structures. Faces and their endings were chosen by their geometry, and not by their energies. drift_lost is 0 for a face that keeps every electron's velocity along it, and 1 for a diffuse one, and it passes 1 where electrons are turned back. One minus it is the specularity that gives a thick film the same resistivity under Fuchs' boundary condition on this crystal's own Fermi surface. That isn't the one that the free-electron formula would fit, nor the share that keeps its wavevector. The added resistivity times the thickness is for one such face on a film that is much thicker than the mean free path, and doesn't depend on that path. Both are means over the current's directions in the face, unless one is named. A point defect's cross-section is the rise in drift_lost over the flat bare face's, times the area for each defect. The atoms are frozen. Left out are roughness on scales beyond the cell, any conduction by surface states or by a covering layer itself, collisions while an electron lingers at the face, and a thin film's own quantised bands. This method missed its lab check. The main method differed from 14 measured rises in resistivity of thin single-crystal films, of 6 elemental metals, by a factor of 1.8 on average (all too low), with a guessed roughness or cover and the other face diffuse. In the one magnet it was over fourfold too low. It differed from 12 measured effects of covering or roughening a face by a factor of 2.0 on average, and on differences between one metal's covers did hardly better than predicting none. Nearly all of those measurements are from one laboratory. No compound has a firm check. Earlier calculations of scattering at faces missed too. For adsorbates in eight small cells, a cutoff of 570 eV, a thicker slab and a denser self-consistent mesh each moved drift_lost by at most 1.5%, four times the summed k-points by at most 3% (but one bare face's by 7%), and a deeper and finer relaxation by at most 6%. Cells 1.5 times as wide moved it by at most 3% for four rough faces and by +13% for an oxidised one, and raised four lone adsorbates' cross-sections by 0 to 23%. A smearing of 0.2 eV can itself change a face's reflections. Quantum wave packets, in tight-binding models fitted to DFT, were run on wide unrelaxed films 4 to 10 nm thick, with a lifetime of 15 fs. Their rise over the bulk's resistivity was the following multiple of this model's for the same finite film: 1.07 to 1.4 for rough Cu(111) and Cu(100), 1.4 to 1.6 for rough Rh(111), 1.6 to 2.4 for rough Mo(100), 0.8 to 0.9 for flat Cu(111), 1.2 to 1.3 for flat Rh(111), and 1.6 to 1.9 for flat Mo(100). On flat Cu(100) they gave a rise of 2 to 4%, where this model gives under 0.5%."], "members": [{"member": "Cu3Al(010), ending in Al and Cu", "r²SCAN": 2.16, "PBEsol": 2.29, "LAK": 1.81}, {"member": "Cu3Al(100)", "r²SCAN": 1.93, "PBEsol": 1.78, "LAK": 1.88}], "agreement": {"margin": 0.3, "all methods": {"on_each_member's_sign": {"agree": 2, "disagree": 0}, "on_each_pair's_order": {"agree": 0, "disagree": 0, "too_close_to_tell": 1}}, "PBEsol against r²SCAN": {"on_each_member's_sign": {"agree": 2, "disagree": 0}, "on_each_pair's_order": {"agree": 0, "disagree": 0, "too_close_to_tell": 1}, "mean_difference": -0.01, "mean_absolute_difference_as_percent_of_the_mean_size": 6.8, "mean_absolute_difference_in_changes_between_members_as_percent_of_their_mean_size": null}, "LAK against r²SCAN": {"on_each_member's_sign": {"agree": 2, "disagree": 0}, "on_each_pair's_order": {"agree": 0, "disagree": 0, "too_close_to_tell": 1}, "mean_difference": -0.2, "mean_absolute_difference_as_percent_of_the_mean_size": 9.8, "mean_absolute_difference_in_changes_between_members_as_percent_of_their_mean_size": null}}}]}